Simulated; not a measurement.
{"formula": "CeSc3(BO3)4", "space_group": "R32", "property": "phonon spectrum", "method": {"name": "harmonic phonons by finite displacements in r²SCAN+U", "program": "Our DFT code for the forces and phonopy 4.13 for the interpolation, with our own scripts for the force constants and sums", "known_error": "In our tests of r²SCAN, 11 of 136 crystals with a measured structure had an imaginary mode, and in 7 crystals whose lowest mode was at 20i to 73i cm⁻¹, VASP's lay within 9 cm⁻¹ of it."}, "notes": ["The LO–TO splitting is from Born charges and ε∞ found by perturbation theory in our DFT code with PBEsol+U, on the crystal as relaxed in PBEsol+U, with a U of 4 eV on Ce, so the longitudinal modes and the highest frequency are less sure than the rest.", "The optical frequencies at Γ are without the shift of the longitudinal modes.", "The zone's boundary is listed only where a wave doubles the cell.", "A negative frequency is an imaginary one.", "Wavevectors q are in the reciprocal axes of the conventional cell. After ≡ comes the shortest equivalent one.", "The remaining notes are on the crystal's structure and ground state.", "In our tests on UO₂, CeO₂ and CeF₃, the gap in r²SCAN+U was about 1 to 3 eV too narrow (against the measured gaps in Chen and Kaltsoyannis, J. Phys. Chem. C 126, 11426, 2022; Lukens et al., Chemical Science, 2023; and Itoh et al., Journal of Luminescence, 2009).", "r²SCAN+U can choose the wrong magnetic order, or give one to a crystal that really has none."], "caution": "Some of these results are doubtful; see the notes after them.", "structure": {"cell": {"a": 9.818, "c": 7.959}, "sites": [["Ce", "3a", 0, 0, 0], ["Sc", "9d", 0.4515, 0, 0], ["B", "3b", 0, 0, 0.5], ["B", "9e", 0.5503, 0, 0.5], ["O", "9e", 0.1404, 0, 0.5], ["O", "9e", 0.4101, 0, 0.5], ["O", "18f", 0.0206, 0.8082, 0.1812]], "relaxed_in": "r²SCAN+U (U = 1 eV on Ce)", "starting_structure": "a measured one from the Crystallography Open Database"}, "values": {"has_imaginary_modes": null, "highest_frequency_cm-1": 1408, "optical_frequencies_at_gamma_cm-1": [35, 78, 78, 148, 148, 161, 172, 172, 172, 175, 201, 225, 225, 240, 246, 246, 267, 276, 276, 294, 294, 301, 329, 329, 334, 372, 374, 374, 384, 384, 424, 424, 456, 579, 579, 624, 626, 626, 628, 660, 660, 695, 733, 733, 738, 961, 970, 970, 984, 1221, 1221, 1241, 1241, 1248, 1271, 1289, 1289], "highest_longitudinal_frequency_at_gamma_cm-1": 1405, "frequencies_at_zone_boundary_cm-1": {"q = (0, 1/2, 1) ≡ (1/2, 1/2, 0)": [34, 47, 96, 120, 133, 146, 159, 172, 180, 184, 197, 208, 221, 224, 234, 239, 243, 250, 269, 272, 292, 304, 311, 319, 328, 338, 344, 359, 366, 366, 376, 377, 391, 409, 426, 467, 583, 586, 595, 610, 624, 636, 649, 658, 699, 729, 744, 749, 969, 970, 971, 981, 1217, 1217, 1230, 1261, 1265, 1296, 1297, 1408], "q = (1/2, 0, 1/2)": [44, 60, 102, 110, 114, 135, 139, 146, 171, 182, 187, 207, 208, 220, 224, 237, 239, 246, 254, 262, 272, 276, 302, 313, 314, 331, 341, 361, 367, 370, 384, 386, 388, 432, 442, 451, 577, 590, 605, 620, 626, 634, 655, 660, 722, 726, 739, 751, 961, 972, 977, 978, 1219, 1237, 1237, 1249, 1258, 1284, 1307, 1347], "q = (0, 0, 3/2) ≡ (0, 1, 1/2)": [90, 97, 97, 118, 118, 146, 146, 152, 199, 202, 202, 211, 229, 229, 239, 239, 262, 269, 269, 285, 285, 304, 314, 341, 341, 341, 342, 359, 364, 364, 380, 380, 401, 441, 441, 450, 577, 577, 583, 613, 613, 636, 643, 643, 713, 713, 738, 751, 965, 977, 977, 978, 1213, 1213, 1217, 1252, 1252, 1338, 1362, 1362]}, "dispersion_cm-1": {"(ζ, 0, 0)": {"ζ = 0": [0, 0, 0, 35, 78, 87, 148, 148, 161, 172, 172, 173, 175, 201, 225, 228, 240, 246, 257, 267, 276, 276, 294, 301, 302, 329, 333, 334, 372, 374, 374, 384, 424, 424, 456, 507, 579, 579, 624, 626, 627, 627, 660, 665, 695, 733, 734, 738, 961, 970, 970, 984, 1221, 1239, 1241, 1248, 1265, 1271, 1289, 1405], "ζ = 3/4*": [27, 80, 92, 107, 135, 144, 154, 169, 181, 190, 203, 216, 219, 233, 234, 241, 243, 257, 266, 269, 279, 295, 310, 319, 326, 334, 343, 353, 359, 367, 377, 382, 391, 420, 438, 468, 572, 586, 591, 612, 625, 641, 650, 656, 699, 730, 734, 758, 965, 971, 977, 978, 1213, 1220, 1228, 1255, 1261, 1295, 1321, 1397], "ζ = 1": [-17, 90, 98, 108, 143, 147, 148, 177, 187, 189, 194, 220, 222, 228, 235, 238, 250, 266, 269, 281, 283, 292, 300, 319, 324, 335, 347, 351, 359, 370, 372, 393, 395, 398, 457, 466, 571, 585, 587, 613, 625, 644, 649, 649, 700, 731, 734, 762, 964, 971, 978, 979, 1211, 1219, 1223, 1250, 1259, 1294, 1329, 1401], "ζ = 3/2": [34, 47, 96, 120, 133, 146, 159, 172, 180, 184, 197, 208, 221, 224, 234, 239, 243, 250, 269, 272, 292, 304, 311, 319, 328, 338, 344, 359, 366, 366, 376, 377, 391, 409, 426, 467, 583, 586, 595, 610, 624, 636, 649, 658, 699, 729, 744, 749, 969, 970, 971, 981, 1217, 1217, 1230, 1261, 1265, 1296, 1297, 1408]}, "(ζ, ζ, 0)": {"ζ = 0": [0, 0, 0, 35, 78, 87, 148, 148, 161, 172, 172, 173, 175, 201, 225, 228, 240, 246, 257, 267, 276, 276, 294, 301, 302, 329, 333, 334, 372, 374, 374, 384, 424, 424, 456, 507, 579, 579, 624, 626, 627, 627, 660, 665, 695, 733, 734, 738, 961, 970, 970, 984, 1221, 1239, 1241, 1248, 1265, 1271, 1289, 1405], "ζ = 1/3*": [25, 59, 84, 109, 116, 143, 163, 173, 178, 178, 193, 206, 209, 218, 228, 233, 247, 254, 261, 266, 289, 290, 305, 306, 320, 335, 344, 350, 356, 367, 374, 386, 396, 422, 443, 472, 582, 586, 601, 615, 624, 635, 651, 659, 698, 730, 741, 746, 964, 970, 975, 981, 1217, 1222, 1232, 1260, 1267, 1289, 1296, 1407], "ζ = 1/2": [34, 47, 96, 120, 133, 146, 159, 172, 180, 184, 197, 208, 221, 224, 234, 239, 243, 250, 269, 272, 292, 304, 311, 319, 328, 338, 344, 359, 366, 366, 376, 377, 391, 409, 426, 467, 583, 586, 595, 610, 624, 636, 649, 658, 699, 729, 744, 749, 969, 970, 971, 981, 1217, 1217, 1230, 1261, 1265, 1296, 1297, 1408]}, "(0, 0, ζ)": {"ζ = 0": [0, 0, 0, 47, 78, 78, 148, 148, 165, 172, 172, 172, 180, 204, 225, 225, 240, 246, 246, 276, 276, 294, 294, 294, 301, 329, 329, 350, 374, 374, 384, 384, 424, 424, 456, 474, 579, 579, 624, 626, 626, 628, 660, 660, 729, 733, 733, 786, 961, 970, 970, 984, 1221, 1221, 1241, 1241, 1248, 1273, 1289, 1289], "ζ = 3/4*": [45, 86, 94, 99, 124, 148, 150, 168, 191, 191, 198, 201, 207, 229, 232, 236, 247, 248, 266, 270, 275, 282, 295, 309, 324, 332, 349, 351, 363, 370, 370, 380, 387, 414, 453, 461, 566, 588, 593, 614, 628, 647, 655, 660, 705, 731, 734, 774, 965, 970, 977, 978, 1213, 1219, 1232, 1259, 1260, 1272, 1315, 1371], "ζ = 1": [-17, 90, 98, 108, 143, 147, 148, 177, 187, 189, 194, 220, 222, 228, 235, 238, 250, 266, 269, 281, 283, 292, 300, 319, 324, 335, 347, 351, 359, 370, 372, 393, 395, 398, 457, 466, 571, 585, 587, 613, 625, 644, 649, 649, 700, 731, 734, 762, 964, 971, 978, 979, 1211, 1219, 1223, 1250, 1259, 1294, 1329, 1401], "ζ = 3/2": [90, 97, 97, 118, 118, 146, 146, 152, 199, 202, 202, 211, 229, 229, 239, 239, 262, 269, 269, 285, 285, 304, 314, 341, 341, 341, 342, 359, 364, 364, 380, 380, 401, 441, 441, 450, 577, 577, 583, 613, 613, 636, 643, 643, 713, 713, 738, 751, 965, 977, 977, 978, 1213, 1213, 1217, 1252, 1252, 1338, 1362, 1362]}}, "density_of_states": {"bin_width_cm-1": 100, "percent_of_modes": [5, 13, 19, 17, 5, 4, 9, 6, 0, 7, 0, 0, 10, 3, 0], "percent_imaginary": "<0.1"}, "mean_frequency_cm-1": null, "zero_point_energy_meV_per_atom": null, "vibrational_entropy_J_per_K_mol_atoms": null, "isochoric_heat_capacity_J_per_K_mol_atoms": null}, "ground_state": {"method": "r²SCAN+U", "program": "our DFT code", "energy_above_hull_meV_per_atom": 0, "magnetic_order": "ferromagnetic", "kind_of_order_is_decided_in_this_method": false}, "notes_on_the_results": {"notes": ["The force constants are from frozen waves at 4 distinct wavevectors, on a superlattice that is at least 12 Å across. One more wave was calculated, where the interpolation was imaginary.", "It isn't settled whether any mode is imaginary. The lowest calculated mode is 17i cm⁻¹ at q = (1, 0, 0), a wave that triples the cell. That mode's stiffness is within the calculation's noise of zero. It has 80% of its kinetic energy on O and 13% on Sc. O moves furthest.", "The sums over the modes don't count as values, since they need every mode to be real, which is in doubt. With every imaginary mode taken as a real one of the same size, the sums over the zone give a mean frequency of 521 cm⁻¹, a zero-point energy of 96.9 meV per atom, and at 298 K an entropy of 15.6 and a heat capacity of 15.9 J/(K·mol of atoms). The lowest gap in the spectrum runs from 507 to 566 cm⁻¹.", "The forces are those of its calculated ferromagnetic order at 0 K.", "The dispersion's lines are in the reciprocal axes of the conventional cell, and run from Γ up to the wave that doubles the primitive cell. A point with * is interpolated, which is least sure for the lowest branches, and can make a real mode imaginary. At ζ = 0 the longitudinal modes have their shift for that direction. A mode with * that lies below the lowest calculated one may be the interpolation's own error. Here the interpolation may well make the lowest modes too soft.", "The remaining notes are on the crystal's structure and ground state.", "Learned potentials relaxed some other structures of this formula and put them higher, and DFT didn't calculate them, so one may still be lower.", "The magnetic order is undecided, since the lowest states are too close to rank with confidence."]}, "run_times": {"this_property": ["Our DFT code, r²SCAN+U single point (20 atoms, 128 k-points, spin-polarised): 77 s on 4 vCPUs (AMD EPYC).", "Our DFT code, r²SCAN+U single point, 122 runs (spin-polarised): from 23 s (20 atoms, 144 k-points) to 7.9 min (60 atoms, 48 k-points) on 16 vCPUs, summing to 7.2 h.", "Our DFT code, PBEsol+U single point, 5 runs (20 atoms, spin-polarised): from 7 s (3×3×3 k-mesh, light settings) to 46 s (176 k-points) on 4 vCPUs (AMD EPYC), summing to 1.8 min.", "Our DFT code, PBEsol+U search for the lowest filling of the orbitals, 2 runs (20 atoms, 3×3×3 k-mesh, spin-polarised, light settings): 10 to 51 s each on 4 vCPUs (AMD EPYC).", "Our DFT code, PBEsol+U relaxation (20 atoms, 54 k-points, spin-polarised, 5 steps): 32 s on 16 vCPUs (AMD EPYC).", "Our DFT code, PBEsol+U single point with band energies, 2 runs (20 atoms, 176 k-points, spin-polarised): 24 s (bands at 37 k-points) and 31 s (bands at 57 k-points) on 16 vCPUs (AMD EPYC).", "Our DFT code, PBEsol+U DFPT permittivity and Born charges with their ground state (20 atoms, 54 k-points, spin-polarised): 1.8 min on 16 vCPUs (AMD EPYC).", "phonopy, phonon spectrum and thermal properties from given force constants (20 atoms): 4 s on 4 vCPUs (AMD EPYC).", "phonopy, phonon density of states from given force constants (20 atoms): 2 s on 4 vCPUs (AMD EPYC).", "phonopy, phonon dispersion from given force constants (20 atoms): 2 s on 4 vCPUs (AMD EPYC).", "Together these used 116 vCPU-hours."]}}